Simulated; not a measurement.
{"material": "MgIn on 4H-SiC(000-1)", "family": "contacts to silicon carbide", "design": {"semiconductor": "4H-SiC", "face": "(000-1)", "contact": "MgIn"}, "name": "MgIn on 4H-SiC(000-1)", "semiconductor": "4H-SiC", "semiconductor_face": "(000-1)", "contact": "MgIn", "contact_structure": "relaxed from COD 1538230", "contact_space_group": "P4/mmm", "spin": "none, so any magnetic order is left out", "terminating_element": null, "segregated_element": null, "method": "Periodic cells of alternating semiconductor and contact, each with two interfaces and its own orientation of the contact, which takes the strain. The learned potential PET-MAD chose each cell's endings and arrangement. Our DFT code then relaxed all but the semiconductor's middle in r²SCAN (PAW, 480 eV). A barrier joins r²SCAN's Fermi level to the bulk's HSE06 band edges through the electrostatic potential in that middle, with spin–orbit coupling in the valence edge. It is the named face's, and the interface energy is the mean of that face's and the opposite one's. The interface energy is against the bulk semiconductor and the strained contact, whose strain energy is the learned potential's, at the chemical potentials given, which are in the middle of any range that is left free, and against the pure element for any added atoms. That with no reservoir has each cell at the potentials that favour it least, of those that the two crystals allow. A relaxation has settled once its forces are under 0.12 eV/Å and the next step promises under 0.03 eV, or once they are under 0.35 eV/Å and two steps have gained under 0.03 eV.", "check_against_measurements": {"summary": "This method failed its comparison with measurements on such contacts. Against 8 published barriers of cleanly laid or reacted contacts on bare 6H-SiC, it was 0.39 eV off (root mean square), and 0.18 eV too high on average. Seven more, on oxygen-covered 3C-SiC, were 0.71 eV too low. Over all 15, the difference between two contacts was 0.51 eV off, which is worse than the 0.41 eV of predicting none, and had the right sign in only 12 of 23 pairs that differ by 0.2 eV or more. Most compounds, and interface energies, are unchecked. The calculated gaps are 0.11 to 0.14 eV under the measured ones in Hara's thesis (Kyoto University). So these values are this method's, and aren't known to be a real contact's.", "properties": {}}, "notes": ["on this polar face the barrier is rough, as the potential's slope in the semiconductor's middle is followed in a straight line to the face", "every interface is clean and at 0 K; the search lets the outer 3 to 4 Å of each crystal mix, which for a reactive metal can take up most or all of the contact, as that may be only 11 Å thick", "the search is short and can miss the lowest arrangement, and the barriers have no image lowering or band bending", "the k-mesh is shifted to leave out the zone's centre, so states at a band's very edge aren't sampled; a negative barrier means that the Fermi level lies in the band, and its size is rough", "VASP supplied the band edges' small steps from the k-mesh to the true extrema, and the spin–orbit shift", "the search could add or remove outer atoms, so the element that meets the contact needn't be the one that usually ends this face"], "electron_barrier_eV": 1.26, "hole_barrier_eV": 1.88, "hse06_band_gap_eV": 3.14, "interface_energy_J_per_m2": 1.38, "interface_energy_with_no_reservoir_J_per_m2": 1.39, "values_are": "means over the cells", "cells_without_a_result": 0, "barrier_standard_error_eV": 0.37, "barrier_standard_error_is": "from these cells' scatter", "chemical_potentials_against_the_elements_eV": {"Si": -0.36, "C": -0.36, "Mg": -0.14, "In": -0.14}, "cells": [{"contact_face": "(101)", "contact_strains_percent": [-2.1, -4.3], "area_angstrom2": 32.8, "formula": "C36In12Mg12Si36", "electron_barrier_eV": 0.88, "hole_barrier_eV": 2.25, "interface_energy_J_per_m2": 1.17, "rough_electron_barrier_at_the_opposite_face_eV": 1.53, "k_mesh": [6, 6, 1], "largest_force_eV_per_angstrom": 0.067, "relaxation_settled": true, "thickest_mixed_layer_angstrom": 0.0, "contact_atoms": 24, "contact_atoms_over_3.6_angstrom_from_the_semiconductors": 16, "structure_from_the_learned_potential": {"lattice_angstrom": [[6.152, 0.0, 0.0], [3.076, 5.327, 0.0], [-1.833, -1.063, 38.318]], "species": ["In", "In", "Mg", "Mg", "Mg", "In", "In", "In", "Si", "Si", "Si", "Si", "C", "C", "C", "C", "Si", "Si", "Si", "Si", "C", "C", "C", "C", "Si", "Si", "Si", "Si", "C", "C", "C", "C", "Si", "Si", "Si", "Si", "C", "C", "C", "C", "Si", "Si", "Si", "Si", "C", "C", "C", "C", "Si", "Si", "Si", "Si", "C", "C", "C", "C", "Si", "Si", "Si", "Si", "C", "C", "C", "C", "Si", "Si", "Si", "Si", "C", "C", "C", "C", "Si", "Si", "Si", "Si", "C", "C", "C", "C", "Mg", "Mg", "Mg", "Mg", "In", "In", "In", "Mg", "In", "In", "Mg", "Mg", "In", "In", "Mg", "Mg"], "cartesian_positions_angstrom": [[6.169, 3.554, -15.748], [1.549, 0.9, -15.748], [3.106, 3.572, -15.74], [4.627, 0.898, -15.669], [1.51, 2.65, -13.147], [3.052, 5.29, -13.086], [4.571, 2.659, -13.087], [6.144, 5.326, -13.045], [1.539, 2.668, -10.428], [4.616, 2.672, -10.383], [3.082, 5.33, -10.383], [6.148, 5.328, -10.364], [4.616, 0.892, -9.77], [1.537, 0.895, -9.763], [3.075, 3.554, -9.768], [6.154, 3.552, -9.763], [1.539, 0.89, -7.87], [6.153, 3.553, -7.87], [3.077, 3.554, -7.873], [4.615, 0.89, -7.868], [3.076, 1.778, -7.254], [7.69, 4.441, -7.254], [4.614, 4.441, -7.253], [6.152, 1.778, -7.252], [3.076, 1.778, -5.352], [4.614, 4.442, -5.353], [6.151, 1.778, -5.352], [7.69, 4.442, -5.353], [4.613, 0.89, -4.722], [6.151, 3.554, -4.723], [1.538, 0.89, -4.723], [3.076, 3.554, -4.723], [4.614, 0.888, -2.832], [6.152, 3.552, -2.832], [1.538, 0.888, -2.832], [3.076, 3.552, -2.832], [0.0, 0.0, -2.209], [7.69, 2.664, -2.209], [6.152, 5.327, -2.209], [4.614, 2.664, -2.209], [0.0, 0.0, -0.315], [7.69, 2.664, -0.315], [6.152, 5.327, -0.315], [4.614, 2.664, -0.315], [4.614, 0.888, 0.315], [6.152, 3.552, 0.315], [1.538, 0.888, 0.315], [3.076, 3.552, 0.315], [4.614, 0.888, 2.203], [6.152, 3.552, 2.203], [1.538, 0.888, 2.203], [3.076, 3.552, 2.203], [3.076, 1.776, 2.826], [4.614, 4.44, 2.826], [6.152, 1.776, 2.826], [7.69, 4.44, 2.826], [3.076, 1.775, 4.717], [4.614, 4.439, 4.717], [6.152, 1.775, 4.717], [7.689, 4.439, 4.717], [4.614, 0.887, 5.356], [6.151, 3.551, 5.357], [1.538, 0.887, 5.357], [3.076, 3.551, 5.356], [3.075, 3.549, 7.231], [1.537, 0.885, 7.233], [6.151, 3.549, 7.233], [4.614, 0.885, 7.232], [1.539, 2.662, 7.87], [-0.001, -0.004, 7.871], [4.612, 2.661, 7.871], [3.076, -0.003, 7.868], [3.078, -0.002, 9.745], [0.001, -0.005, 9.749], [1.541, 2.663, 9.747], [4.613, 2.663, 9.748], [6.153, 3.549, 10.43], [1.539, 0.886, 10.43], [4.616, 0.886, 10.438], [3.077, 3.549, 10.449], [6.148, 1.777, 12.016], [4.631, 4.453, 12.039], [3.074, 1.762, 12.042], [7.674, 4.45, 12.043], [7.664, 2.639, 14.516], [3.067, 5.301, 14.528], [4.594, 2.656, 14.528], [6.136, 5.308, 14.675], [2.924, 1.678, 17.308], [7.533, 4.35, 17.308], [5.999, 1.685, 17.147], [4.441, 4.337, 17.218], [1.335, 0.762, 19.912], [5.947, 3.427, 19.91], [4.416, 0.769, 19.932], [2.879, 3.433, 19.933]]}, "structure_relaxed_in_r2scan": {"lattice_angstrom": [[6.152, 0.0, 0.0], [3.076, 5.327, 0.0], [-1.798, -1.044, 38.361]], "species": ["In", "In", "Mg", "Mg", "Mg", "In", "In", "In", "Si", "Si", "Si", "Si", "C", "C", "C", "C", "Si", "Si", "Si", "Si", "C", "C", "C", "C", "Si", "Si", "Si", "Si", "C", "C", "C", "C", "Si", "Si", "Si", "Si", "C", "C", "C", "C", "Si", "Si", "Si", "Si", "C", "C", "C", "C", "Si", "Si", "Si", "Si", "C", "C", "C", "C", "Si", "Si", "Si", "Si", "C", "C", "C", "C", "Si", "Si", "Si", "Si", "C", "C", "C", "C", "Si", "Si", "Si", "Si", "C", "C", "C", "C", "Mg", "Mg", "Mg", "Mg", "In", "In", "In", "Mg", "In", "In", "Mg", "Mg", "In", "In", "Mg", "Mg"], "cartesian_positions_angstrom": [[6.174, 3.558, -15.71], [1.553, 0.906, -15.71], [3.111, 3.573, -15.692], [4.635, 0.901, -15.647], [1.52, 2.654, -13.097], [3.059, 5.298, -13.065], [4.579, 2.665, -13.065], [6.154, 5.33, -13.019], [1.54, 2.665, -10.437], [4.614, 2.672, -10.384], [3.083, 5.325, -10.384], [6.148, 5.326, -10.357], [4.617, 0.89, -9.77], [1.537, 0.89, -9.758], [3.076, 3.552, -9.762], [6.152, 3.55, -9.758], [1.538, 0.888, -7.87], [6.151, 3.552, -7.87], [3.076, 3.552, -7.874], [4.615, 0.889, -7.87], [3.076, 1.776, -7.248], [7.69, 4.44, -7.248], [4.614, 4.44, -7.243], [6.152, 1.776, -7.247], [3.076, 1.776, -5.353], [4.614, 4.44, -5.352], [6.152, 1.776, -5.352], [7.69, 4.44, -5.353], [4.614, 0.888, -4.72], [6.152, 3.552, -4.719], [1.538, 0.888, -4.719], [3.076, 3.552, -4.719], [4.614, 0.888, -2.832], [6.152, 3.552, -2.832], [1.538, 0.888, -2.832], [3.076, 3.552, -2.832], [0.0, 0.0, -2.209], [7.69, 2.664, -2.209], [6.152, 5.327, -2.209], [4.614, 2.664, -2.209], [0.0, 0.0, -0.315], [7.69, 2.664, -0.315], [6.152, 5.327, -0.315], [4.614, 2.664, -0.315], [4.614, 0.888, 0.315], [6.152, 3.552, 0.315], [1.538, 0.888, 0.315], [3.076, 3.552, 0.315], [4.614, 0.888, 2.203], [6.152, 3.552, 2.203], [1.538, 0.888, 2.203], [3.076, 3.552, 2.203], [3.076, 1.776, 2.826], [4.614, 4.44, 2.826], [6.152, 1.776, 2.826], [7.69, 4.44, 2.826], [3.076, 1.775, 4.718], [4.613, 4.439, 4.718], [6.151, 1.775, 4.718], [7.689, 4.439, 4.718], [4.613, 0.887, 5.354], [6.151, 3.551, 5.354], [1.538, 0.887, 5.354], [3.076, 3.551, 5.353], [3.075, 3.551, 7.236], [1.538, 0.887, 7.238], [6.151, 3.551, 7.238], [4.613, 0.887, 7.238], [1.538, 2.663, 7.865], [-0.001, -0.002, 7.865], [4.612, 2.663, 7.865], [3.076, -0.001, 7.865], [3.075, -0.001, 9.753], [0.0, -0.002, 9.754], [1.538, 2.663, 9.754], [4.612, 2.664, 9.754], [6.151, 3.549, 10.425], [1.536, 0.888, 10.425], [4.615, 0.888, 10.428], [3.075, 3.55, 10.438], [6.15, 1.774, 12.028], [4.628, 4.447, 12.047], [3.075, 1.757, 12.043], [7.674, 4.447, 12.043], [7.674, 2.652, 14.479], [3.081, 5.312, 14.537], [4.604, 2.672, 14.537], [6.138, 5.317, 14.664], [2.903, 1.684, 17.279], [7.526, 4.33, 17.279], [5.985, 1.676, 17.143], [4.437, 4.334, 17.235], [1.344, 0.774, 19.966], [5.96, 3.433, 19.966], [4.425, 0.774, 19.961], [2.889, 3.439, 19.99]]}}, {"contact_face": "(111)", "contact_strains_percent": [-0.1, -2.6], "area_angstrom2": 65.5, "formula": "C72In18Mg20Si72", "electron_barrier_eV": 1.63, "hole_barrier_eV": 1.51, "interface_energy_J_per_m2": 1.59, "rough_electron_barrier_at_the_opposite_face_eV": 1.31, "k_mesh": [6, 2, 1], "largest_force_eV_per_angstrom": 0.045, "relaxation_settled": true, "thickest_mixed_layer_angstrom": 0.0, "contact_atoms": 38, "contact_atoms_over_3.6_angstrom_from_the_semiconductors": 26, "structure_from_the_learned_potential": {"lattice_angstrom": [[4.614, 2.664, 0.0], [-6.152, 10.655, 0.0], [-4.238, 3.254, 36.15]], "species": ["In", "In", "In", "Mg", "In", "In", "In", "Mg", "Mg", "Mg", "Mg", "Si", "Si", "Si", "Si", "Si", "Si", "Si", "Si", "C", "C", "C", "C", "C", "C", "C", "C", "Si", "Si", "Si", "Si", "Si", "Si", "Si", "Si", "C", "C", "C", "C", "C", "C", "C", "C", "Si", "Si", "Si", "Si", "Si", "Si", "Si", "Si", "C", "C", "C", "C", "C", "C", "C", "C", "Si", "Si", "Si", "Si", "Si", "Si", "Si", "Si", "C", "C", "C", "C", "C", "C", "C", "C", "Si", "Si", "Si", "Si", "Si", "Si", "Si", "Si", "C", "C", "C", "C", "C", "C", "C", "C", "Si", "Si", "Si", "Si", "Si", "Si", "Si", "Si", "C", "C", "C", "C", "C", "C", "C", "C", "Si", "Si", "Si", "Si", "Si", "Si", "Si", "Si", "C", "C", "C", "C", "C", "C", "C", "C", "Si", "Si", "Si", "Si", "Si", "Si", "Si", "Si", "C", "C", "C", "C", "C", "C", "C", "C", "Si", "Si", "Si", "Si", "Si", "Si", "Si", "Si", "C", "C", "C", "C", "C", "C", "C", "C", "Mg", "Mg", "Mg", "Mg", "Mg", "Mg", "In", "In", "In", "In", "In", "In", "Mg", "Mg", "Mg", "In", "In", "In", "Mg", "Mg", "Mg", "In", "In", "In", "Mg", "Mg", "Mg"], "cartesian_positions_angstrom": [[2.028, 6.115, -15.336], [-3.064, 8.017, -15.31], [2.607, 1.811, -15.221], [-0.028, 8.37, -14.161], [0.179, 3.43, -13.707], [-1.098, 11.268, -13.082], [-1.58, 6.11, -12.797], [3.167, 3.51, -12.708], [-4.545, 11.478, -12.636], [-2.843, 8.906, -12.556], [1.491, 6.072, -12.546], [1.551, 2.665, -10.445], [3.079, 5.316, -10.438], [-0.015, 10.666, -10.439], [-0.002, 0.009, -10.41], [-3.062, 10.668, -10.403], [-1.531, 7.962, -10.39], [-3.049, 5.346, -10.391], [-0.03, 5.337, -10.382], [0.002, 3.549, -9.806], [0.006, 8.883, -9.81], [-3.074, 8.879, -9.776], [1.538, 6.222, -9.777], [-4.61, 11.546, -9.766], [-1.537, 11.557, -9.765], [3.076, 3.554, -9.759], [-1.539, 6.218, -9.699], [0.002, 3.55, -7.889], [0.003, 8.884, -7.885], [-3.076, 8.881, -7.871], [1.54, 6.218, -7.868], [-1.536, 11.548, -7.871], [-4.611, 11.544, -7.868], [3.076, 3.553, -7.868], [-1.536, 6.217, -7.832], [-1.535, 9.767, -7.267], [1.534, 4.441, -7.265], [0.001, 1.779, -7.264], [-4.612, 9.769, -7.258], [-1.534, 4.434, -7.254], [-3.081, 7.107, -7.252], [0.007, 7.112, -7.254], [-3.075, 12.432, -7.256], [-3.075, 12.433, -5.352], [0.0, 1.779, -5.356], [-1.537, 9.768, -5.356], [-4.613, 9.77, -5.352], [0.003, 7.109, -5.349], [-3.079, 7.107, -5.349], [1.535, 4.441, -5.356], [-1.536, 4.437, -5.35], [-1.537, 11.543, -4.728], [1.537, 0.891, -4.727], [-0.0, 8.882, -4.724], [-3.075, 8.882, -4.726], [1.538, 6.216, -4.725], [-1.538, 6.217, -4.728], [3.075, 3.555, -4.728], [0.0, 3.552, -4.725], [-1.538, 11.543, -2.832], [1.538, 0.888, -2.832], [0.0, 8.879, -2.832], [-3.076, 8.879, -2.832], [1.538, 6.215, -2.832], [-1.538, 6.215, -2.832], [3.076, 3.552, -2.832], [0.0, 3.552, -2.832], [0.0, 10.655, -2.209], [-3.076, 10.655, -2.209], [-3.076, 5.327, -2.209], [-1.538, 7.991, -2.209], [-1.538, 2.664, -2.209], [0.0, 5.327, -2.209], [0.0, 0.0, -2.209], [1.538, 2.664, -2.209], [0.0, 10.655, -0.315], [-3.076, 10.655, -0.315], [-3.076, 5.327, -0.315], [-1.538, 7.991, -0.315], [-1.538, 2.664, -0.315], [0.0, 5.327, -0.315], [0.0, 0.0, -0.315], [1.538, 2.664, -0.315], [-1.538, 11.543, 0.315], [1.538, 0.888, 0.315], [0.0, 8.879, 0.315], [-3.076, 8.879, 0.315], [1.538, 6.215, 0.315], [-1.538, 6.215, 0.315], [3.076, 3.552, 0.315], [0.0, 3.552, 0.315], [-1.538, 11.543, 2.203], [1.538, 0.888, 2.203], [0.0, 8.879, 2.203], [-3.076, 8.879, 2.203], [1.538, 6.215, 2.203], [-1.538, 6.215, 2.203], [3.076, 3.552, 2.203], [0.0, 3.552, 2.203], [-3.076, 12.431, 2.826], [0.0, 1.776, 2.826], [-1.538, 9.767, 2.826], [-4.614, 9.767, 2.826], [0.0, 7.103, 2.826], [-3.076, 7.103, 2.826], [1.538, 4.44, 2.826], [-1.538, 4.44, 2.826], [-3.075, 12.431, 4.725], [-0.0, 1.775, 4.72], [-1.537, 9.768, 4.724], [-4.616, 9.766, 4.722], [0.001, 7.102, 4.725], [-3.075, 7.103, 4.719], [1.538, 4.44, 4.726], [-1.54, 4.437, 4.723], [-1.538, 11.543, 5.361], [1.536, 0.887, 5.352], [0.004, 8.88, 5.354], [-3.078, 8.878, 5.349], [1.537, 6.214, 5.364], [-1.54, 6.212, 5.35], [3.078, 3.553, 5.358], [-0.002, 3.549, 5.353], [-0.004, 3.549, 7.24], [-1.541, 6.207, 7.236], [-3.079, 8.877, 7.235], [-4.616, 11.539, 7.239], [0.009, 8.879, 7.242], [3.084, 3.554, 7.248], [-1.543, 11.54, 7.252], [1.534, 6.21, 7.259], [-1.529, 7.99, 7.83], [1.546, 2.666, 7.845], [-3.086, 10.648, 7.859], [-0.012, 5.318, 7.864], [-0.004, 10.652, 7.876], [-1.537, 2.662, 7.886], [-6.15, 10.651, 7.888], [-3.075, 5.324, 7.889], [-1.532, 7.987, 9.704], [1.55, 2.667, 9.722], [-3.116, 10.627, 9.755], [-0.042, 5.306, 9.764], [-4.609, 8.021, 9.782], [-1.534, 2.694, 9.798], [-6.121, 10.642, 9.802], [-3.049, 5.305, 9.806], [-3.044, 8.853, 10.382], [1.542, 0.92, 10.419], [1.494, 6.188, 10.419], [0.03, 3.533, 10.426], [-1.539, 6.252, 10.418], [-1.575, 11.517, 10.431], [3.09, 3.558, 10.459], [0.001, 8.878, 10.449], [1.469, 4.502, 11.894], [-1.563, 9.789, 11.873], [-3.068, 12.33, 11.917], [-0.028, 7.047, 11.956], [0.041, 1.792, 11.971], [-3.09, 7.11, 11.956], [-3.553, 9.396, 13.952], [-2.51, 4.869, 13.922], [2.187, 3.034, 14.259], [0.235, 5.254, 14.729], [-0.403, 9.474, 14.645], [0.48, 0.623, 14.816], [-2.597, 11.534, 15.93], [3.135, 5.464, 15.927], [-2.089, 7.238, 15.823], [-4.316, 9.172, 16.964], [1.34, 3.047, 17.095], [0.861, 7.489, 16.865], [4.372, 3.273, 17.943], [-0.758, 5.155, 17.934], [-1.279, 9.453, 17.925], [-3.472, 11.54, 18.96], [2.2, 5.418, 18.971], [-2.984, 7.086, 18.964], [0.488, 3.068, 20.116], [0.047, 7.341, 20.131], [-0.544, 11.787, 20.142]]}, "structure_relaxed_in_r2scan": {"lattice_angstrom": [[4.614, 2.664, 0.0], [-6.152, 10.655, 0.0], [-4.301, 3.313, 36.125]], "species": ["In", "In", "In", "Mg", "In", "In", "In", "Mg", "Mg", "Mg", "Mg", "Si", "Si", "Si", "Si", "Si", "Si", "Si", "Si", "C", "C", "C", "C", "C", "C", "C", "C", "Si", "Si", "Si", "Si", "Si", "Si", "Si", "Si", "C", "C", "C", "C", "C", "C", "C", "C", "Si", "Si", "Si", "Si", "Si", "Si", "Si", "Si", "C", "C", "C", "C", "C", "C", "C", "C", "Si", "Si", "Si", "Si", "Si", "Si", "Si", "Si", "C", "C", "C", "C", "C", "C", "C", "C", "Si", "Si", "Si", "Si", "Si", "Si", "Si", "Si", "C", "C", "C", "C", "C", "C", "C", "C", "Si", "Si", "Si", "Si", "Si", "Si", "Si", "Si", "C", "C", "C", "C", "C", "C", "C", "C", "Si", "Si", "Si", "Si", "Si", "Si", "Si", "Si", "C", "C", "C", "C", "C", "C", "C", "C", "Si", "Si", "Si", "Si", "Si", "Si", "Si", "Si", "C", "C", "C", "C", "C", "C", "C", "C", "Si", "Si", "Si", "Si", "Si", "Si", "Si", "Si", "C", "C", "C", "C", "C", "C", "C", "C", "Mg", "Mg", "Mg", "Mg", "Mg", "Mg", "In", "In", "In", "In", "In", "In", "Mg", "Mg", "Mg", "In", "In", "In", "Mg", "Mg", "Mg", "In", "In", "In", "Mg", "Mg", "Mg"], "cartesian_positions_angstrom": [[2.025, 6.009, -15.306], [-3.022, 7.965, -15.272], [2.649, 1.766, -15.189], [0.02, 8.233, -14.25], [0.198, 3.445, -13.84], [-0.622, 11.137, -13.183], [-1.668, 6.131, -12.779], [3.114, 3.512, -12.687], [-4.594, 11.474, -12.585], [-2.552, 9.144, -12.624], [1.443, 6.051, -12.509], [1.551, 2.662, -10.436], [3.066, 5.303, -10.425], [-0.03, 10.672, -10.447], [-0.021, 0.015, -10.408], [-3.082, 10.666, -10.392], [-1.55, 7.959, -10.386], [-3.057, 5.345, -10.368], [-0.035, 5.333, -10.375], [-0.008, 3.545, -9.809], [-0.007, 8.884, -9.816], [-3.093, 8.871, -9.773], [1.53, 6.224, -9.764], [-4.626, 11.544, -9.752], [-1.547, 11.556, -9.772], [3.066, 3.554, -9.734], [-1.543, 6.216, -9.695], [-0.004, 3.548, -7.893], [-0.005, 8.885, -7.888], [-3.087, 8.88, -7.876], [1.534, 6.22, -7.864], [-1.544, 11.551, -7.88], [-4.62, 11.545, -7.868], [3.071, 3.554, -7.862], [-1.542, 6.218, -7.83], [-1.543, 9.769, -7.265], [1.527, 4.442, -7.255], [-0.003, 1.781, -7.249], [-4.62, 9.768, -7.249], [-1.538, 4.435, -7.245], [-3.087, 7.107, -7.246], [-0.001, 7.114, -7.245], [-3.081, 12.432, -7.246], [-3.079, 12.431, -5.352], [-0.002, 1.779, -5.353], [-1.541, 9.768, -5.359], [-4.617, 9.768, -5.353], [0.001, 7.11, -5.348], [-3.083, 7.106, -5.35], [1.532, 4.44, -5.354], [-1.537, 4.436, -5.349], [-1.54, 11.543, -4.724], [1.535, 0.889, -4.722], [-0.004, 8.883, -4.721], [-3.078, 8.882, -4.724], [1.536, 6.216, -4.722], [-1.54, 6.217, -4.726], [3.073, 3.554, -4.724], [-0.001, 3.552, -4.72], [-1.538, 11.543, -2.832], [1.538, 0.888, -2.832], [0.0, 8.879, -2.832], [-3.076, 8.879, -2.832], [1.538, 6.215, -2.832], [-1.538, 6.215, -2.832], [3.076, 3.552, -2.832], [0.0, 3.552, -2.832], [0.0, 10.655, -2.209], [-3.076, 10.655, -2.209], [-3.076, 5.327, -2.209], [-1.538, 7.991, -2.209], [-1.538, 2.664, -2.209], [0.0, 5.327, -2.209], [0.0, 0.0, -2.209], [1.538, 2.664, -2.209], [0.0, 10.655, -0.315], [-3.076, 10.655, -0.315], [-3.076, 5.327, -0.315], [-1.538, 7.991, -0.315], [-1.538, 2.664, -0.315], [0.0, 5.327, -0.315], [0.0, 0.0, -0.315], [1.538, 2.664, -0.315], [-1.538, 11.543, 0.315], [1.538, 0.888, 0.315], [0.0, 8.879, 0.315], [-3.076, 8.879, 0.315], [1.538, 6.215, 0.315], [-1.538, 6.215, 0.315], [3.076, 3.552, 0.315], [0.0, 3.552, 0.315], [-1.538, 11.543, 2.203], [1.538, 0.888, 2.203], [0.0, 8.879, 2.203], [-3.076, 8.879, 2.203], [1.538, 6.215, 2.203], [-1.538, 6.215, 2.203], [3.076, 3.552, 2.203], [0.0, 3.552, 2.203], [-3.076, 12.431, 2.826], [0.0, 1.776, 2.826], [-1.538, 9.767, 2.826], [-4.614, 9.767, 2.826], [0.0, 7.103, 2.826], [-3.076, 7.103, 2.826], [1.538, 4.44, 2.826], [-1.538, 4.44, 2.826], [-3.074, 12.431, 4.724], [0.002, 1.775, 4.719], [-1.535, 9.766, 4.724], [-4.614, 9.765, 4.721], [0.002, 7.101, 4.725], [-3.074, 7.102, 4.718], [1.54, 4.439, 4.726], [-1.538, 4.437, 4.722], [-1.537, 11.542, 5.357], [1.537, 0.886, 5.349], [0.007, 8.879, 5.352], [-3.076, 8.877, 5.348], [1.539, 6.214, 5.362], [-1.539, 6.212, 5.348], [3.082, 3.553, 5.355], [-0.0, 3.549, 5.35], [-0.001, 3.55, 7.238], [-1.536, 6.208, 7.236], [-3.076, 8.877, 7.235], [-4.613, 11.539, 7.237], [0.012, 8.88, 7.242], [3.088, 3.555, 7.246], [-1.539, 11.54, 7.25], [1.538, 6.211, 7.258], [-1.525, 7.991, 7.827], [1.549, 2.668, 7.838], [-3.082, 10.648, 7.855], [-0.009, 5.318, 7.862], [0.0, 10.653, 7.874], [-1.533, 2.664, 7.883], [-6.146, 10.651, 7.882], [-3.07, 5.325, 7.885], [-1.528, 7.987, 9.7], [1.552, 2.665, 9.713], [-3.109, 10.628, 9.749], [-0.035, 5.305, 9.761], [-4.605, 8.02, 9.778], [-1.527, 2.692, 9.792], [-6.118, 10.641, 9.791], [-3.045, 5.308, 9.795], [-3.038, 8.853, 10.378], [1.546, 0.919, 10.408], [1.503, 6.188, 10.415], [0.035, 3.531, 10.421], [-1.532, 6.253, 10.413], [-1.57, 11.517, 10.422], [3.095, 3.555, 10.447], [0.004, 8.879, 10.442], [1.482, 4.487, 11.879], [-1.565, 9.791, 11.869], [-3.068, 12.324, 11.9], [-0.007, 7.051, 11.936], [0.062, 1.775, 11.947], [-3.082, 7.105, 11.941], [-3.682, 9.487, 13.863], [-2.529, 4.874, 13.944], [2.162, 3.027, 14.23], [0.217, 5.25, 14.789], [-0.393, 9.481, 14.639], [0.41, 0.704, 14.902], [-2.605, 11.544, 15.9], [3.089, 5.479, 15.973], [-2.106, 7.291, 15.801], [-4.316, 9.205, 16.903], [1.344, 3.044, 17.069], [0.874, 7.506, 16.866], [4.353, 3.291, 17.969], [-0.758, 5.181, 17.932], [-1.277, 9.468, 17.93], [-3.479, 11.538, 18.941], [2.188, 5.419, 19.032], [-2.991, 7.085, 18.945], [0.469, 3.078, 20.138], [0.031, 7.337, 20.116], [-0.578, 11.732, 20.143]]}}], "run_times": ["structure search with the learned potential PET-MAD, 3 runs (96 to 182 atoms): 385 to 1,108 s each on 16 vCPUs (AMD EPYC).", "r²SCAN relaxation in our DFT code, 2 runs (96 to 182 atoms): 203 to 538 s each on 16 vCPUs (Intel Xeon).", "r²SCAN single point in our DFT code (96 atoms): 239 s on 16 vCPUs (Intel Xeon).", "r²SCAN single point in our DFT code (182 atoms): 221 s on 16 vCPUs (Intel Xeon)."]}